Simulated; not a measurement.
{"formula": "Ti3Rh", "space_group": "Immm", "property": "optical response and colour of a metal", "method": {"name": "r²SCAN", "program": "dft", "known_error": "In our tests on 21 metals, its reflectance near 633 nm missed the measured one by 4 percentage points in the median, but by 19 to 28 in copper, TiN and AuAl₂, and in an earlier test by 38 in VN."}, "notes": ["The spectrum is that of independent particles, without local fields or spin–orbit coupling. The free electrons' damping isn't calculated, but taken as 0.1 eV. The transitions between bands are smeared by 0.1 eV, and their lifetimes, which would smooth peaks and dips, are left out.", "A reflectance is a flat surface's at normal incidence, and the colour is that of its mirror reflection in daylight. They and ε are means over polarisations. The film is free-standing and has that mean ε, and the sunlight is AM1.5G. The sphere is far smaller than the wavelength, and a value for a range is a mean over photon energy. The dip is the lowest clear local minimum from 390 to 750 nm, and its place is only rough.", "These are the figures of the magnetic order that is given, and can change much with that order. The plasma energy and colour can be far off if the moments are false. Its magnetic order, with its orbitals, has less symmetry than the structure, and so adds to any difference between polarisations. Domains, or warmth, would average that part out.", "The lowest plasmon is taken as the first energy at which ε₁ rises through zero with an ε₂ under 2, or under 5 if that zero is sharp. The strongest peak of energy loss can lie far higher. Over 8 eV ε₁ often grazes zero, so the plasmon can be many eV wide, and another zero could have counted. Its energy hasn't been tested against measurement."], "caution": "The crystal's structure or ground state is in some doubt; see the notes after the results.", "values": {"unscreened_plasma_energy_of_free_electrons_eV": 3.71, "least_unscreened_plasma_energy_over_polarisations_eV": 2.76, "polarisation_of_plasmon_and_onset": "along b", "lowest_plasmon_eV": 9.69, "interband_onset_eV": null, "reflectance_percent": {"450 nm": 51, "550 nm": 58, "633 nm": 63, "650 nm": 63}, "permittivity_at_633_nm": {"ε1": -6.4, "ε2": 27}, "dip_in_reflectance": {"wavelength_nm": 400, "reflectance_percent": 47}, "interband_ε2": {"0.5 eV": 78, "0.75 eV": 52, "1 eV": 51, "1.25 eV": 44, "1.5 eV": 35, "2 eV": 26, "3 eV": 15, "5 eV": 11}, "plasmonic_quality_−ε1/ε2_at_633_nm": 0.24, "colour_CIELAB": {"L*": 81, "a*": 1, "b*": 7, "C*": 8}, "sunlight_absorbed_by_an_opaque_piece_percent": 38, "daylight_through_a_10_nm_film_percent": 21, "width_of_hyperbolic_range_eV": 0.0, "absorption_of_a_small_sphere_in_water_um2_per_um3": {"400 to 700 nm": 14, "700 to 1350 nm": 3.5}, "mean_interband_ε2_from_800_to_2500_nm": 49}, "structure": {"cell": {"a": 3.092, "b": 4.432, "c": 9.111}, "sites": [["Ti", "2a", 0, 0, 0], ["Ti", "4j", 0.5, 0, 0.2624], ["Rh", "2c", 0.5, 0.5, 0]], "relaxed_in": "r²SCAN", "starting_structure": "a guess, made by putting other elements into another crystal's structure, and relaxing or resizing it with learned potentials"}, "ground_state": {"method": "r²SCAN", "program": "dft", "energy_above_hull_meV_per_atom": 24, "magnetic_order": "antiferromagnetic", "kind_of_order_is_decided_in_this_method": false}, "notes_on_the_results": {"notes": ["The free electrons' plasma energy is 3.71 eV (4.1 along a, 4.1 along b and 2.8 along c). The plasmon is given for light polarised along b, where the crystal conducts best. That polarisation's ε₁ first rises through zero at 0.86 eV, but with an ε₂ of 44 that is too damped to count as a plasmon. The lowest zero that is sharp, or has little loss, is the plasmon at 9.69 eV.", "Up to 8 eV, the mean ε₂ of the transitions between bands has a local peak of 18 at 3.6 eV. For light polarised along b, the ε₂ of the transitions between bands is already over 1 at 0.3 eV, the lowest energy that is looked at, so no onset is given. A clear window, in which it stays under 1 just above the plasmon, is looked for only where the plasmon lies under 5 eV.", "At 633 nm, depending on the polarisation, it reflects 65% along a, 65% along b and 59% along c, a contrast of 6 points.", "The absorption of a small sphere of it in water has no strong, clear peak between 0.5 and 5 eV, but rises to 46 μm² per μm³ by 5 eV. The sphere's plasmon needs ε₁ near −3.5 and a small ε₂.", "From 0.62 eV to 1.79 eV, ε₁ is negative for one polarisation and positive for another, and that is the widest of several such stretches. But to count as hyperbolic it has to be larger in size than ε₂ in both, and no such range is 0.05 eV wide. Within that stretch it comes nearest at 1.20 eV, where ε is −20 + 59i along a, 4.8 + 44i along b and 11 + 36i along c.", "The remaining notes are on the crystal's structure and ground state.", "The magnetic order is undecided, since the lowest states are too close to rank with confidence. Only some starts reach its moments, and DFT often gives such a metal moments that the real one lacks, so this one's may not be real.", "In its magnetic order, a distortion strains the crystal by up to 0.2%, which is averaged out in the structure that is given."]}, "run_times": {"this_property": ["r²SCAN single point with independent-particle optics (8 atoms, 1,728 k-points, 133 bands, k·p interpolation between the k-points, spin-polarised): 2.4 min on 16 vCPUs (AMD EPYC)."]}}